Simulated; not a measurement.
{"formula": "Ba2MgMoO6", "space_group": "Fm-3m", "property": "orbital make-up of the electronic states", "method": {"name": "r²SCAN, with Löwdin's projections of the states", "program": "our DFT code", "known_error": "In our tests on 61 crystals, our DFT code and VASP agreed within 0.05 eV on a centre and 1 point on a share nine times in ten, but another choice of orbitals often changes a share by 10 to 60% of itself, and typically moves a centre by 0.1 eV, or by 0.3 for an early metal's d and 0.7 for a metal's p."}, "notes": ["Our DFT code projects the states on free atoms' orbitals, made orthogonal by Löwdin's method, and our own script averages over energy, so counts and shares are approximate.", "A shell's centre is the mean energy of the middle 80% of its filled states, over all its element's atoms, and its marks are the means around their 10% and 90% points. Its count includes its share of the bonds, so a formally empty shell has one too.", "What a shell has below the lowest energy that is counted, as in the 2s bands of N, O and F, is left out, so its count can be short.", "Energies are from the valence-band top, and states are counted down to −12 eV, or −17 for Ba 5p. A shell may have gaps between its marks, so its centre is a mean and needn't be a level. Weight in a distant band can pull a mark far out, and the centre too.", "The shares of the highest filled and the lowest empty state are means over any states that are degenerate with them. Those within 0.3 eV can differ, since a flatter band nearby can outweigh that state.", "The rest of the states lies in shells that aren't named, such as most elements' outer s, or in no orbital, as between the atoms. Most metals' empty p shells aren't projected on, so their neighbours' counts and shares take in part of that weight.", "The empty d shell of Ba is projected on for the shares, and not for the counts.", "The d shell of Ba is wide enough to take in part of the neighbours' states, so its weight in the filled states can be too high.", "These states are calculated without spin–orbit coupling, which would split Ba 5p.", "The remaining notes are on the crystal's structure and ground state.", "The gap in r²SCAN is typically 20 to 30% too narrow, by our tests."], "structure": {"cell": {"a": 8.098}, "sites": [["Ba", "8c", 0.25, 0.25, 0.25], ["Mg", "4a", 0, 0, 0], ["Mo", "4b", 0.5, 0.5, 0.5], ["O", "24e", 0.2618, 0, 0]], "relaxed_in": "r²SCAN", "starting_structure": "a calculated one from the Materials Cloud three-dimensional crystals database, as copied in the data set Massive Atomic Diversity"}, "values": {"filled_shells": {"Ba 5p": {"electrons_per_atom": 5.9, "centre_eV": -10.23, "lower_mark_eV": -10.6, "upper_mark_eV": -8.7}, "Mo 4d": {"electrons_per_atom": 3.4, "centre_eV": -3.92, "lower_mark_eV": -5.1, "upper_mark_eV": -3.2}, "O 2p": {"electrons_per_atom": 5.1, "centre_eV": -1.9, "lower_mark_eV": -4.3, "upper_mark_eV": -0.4}}, "shares_within_0.3_eV_of_the_valence_band_top_percent": {"O 2p": 97, "Ba 5d": 2, "the rest": 1}, "shares_within_0.3_eV_of_the_conduction_band_bottom_percent": {"Mo 4d": 62, "O 2p": 24, "Ba 5d": 9, "the rest": 5}, "shares_of_the_highest_filled_state_percent": {"O 2p": 99, "the rest": 1}, "shares_of_the_lowest_empty_state_percent": {"Mo 4d": 66, "O 2p": 18, "Ba 5d": 11, "the rest": 5}}, "ground_state": {"method": "r²SCAN", "program": "our DFT code", "energy_above_hull_meV_per_atom": 0, "magnetic_order": "none"}, "notes_on_the_results": {"notes": ["The highest energy at which Ba 5p holds most of the states is −9.88 eV, and the next band begins 4.45 eV above that."]}, "run_times": {"this_property": ["Our DFT code, r²SCAN single point with density of states, 2 runs (10 atoms, 6×6×6 k-mesh, 12×12×12 k-mesh for the density of states): 3 s each on 16 vCPUs (AMD EPYC).", "Of these, the runs added for the analysis of the shells used 48 vCPU-seconds.", "Of these, the runs added for the analysis of the band edges used 48 vCPU-seconds."]}}